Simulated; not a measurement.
{"formula": "InP", "space_group": "F-43m", "property": "a dopant's or impurity's charge states, levels and formation energy", "of": {"defect": "Ni on In's site"}, "series": ["Guests on In's site in InP (F-43m)", "Ni on In's site in different crystals"], "results": {"r²SCAN+rVV10": {"method": {"name": "r²SCAN+rVV10 supercell at one k-point, searched from several starting structures in PBEsol, corrected for its size, and set against HSE06's band edges, with the energies of the states that are stable or nearly so from a larger supercell of 128 atoms at four k-points", "program": "VASP 6.6.1 for the supercells and the alignment of the band edges, and our DFT code for the host's permittivities, gap in HSE06 and competing phases, with our own scripts for the search, the relaxations and the size correction", "known_error": "As it's run here, against 45 measured levels of 3d metals on a site (19 in Si or Ge), this method was 0.21 eV off on average, or 17% of the gap (101% at worst), and mostly too high, where guessing mid-gap is 24% off. Any that it didn't find in the gap (8) count as at its edge. That missed our pass mark, since it often mistook the change from one guest to another. As it's run here, 30 levels of 3d metals were 0.19 eV from measured ones on average, or 22% of their mean depth, and mostly too high. Any that it didn't find in the gap (1) count as at its edge. The tests of the method as it's run here weren't blind: the calculation, and our rules for which values count, were refined after results on those cases had been seen, though nothing was fitted to them. With earlier builds and no larger supercell, a blind test passed our mark on 28 levels of Ti to Cu, nearly all in tetrahedral semiconductors, whose depths were 0.18 eV from measured ones on average (21% of the mean depth), though both in gaps of over 3.5 eV were 0.8 eV too high. Formation energies were checked only for 8 interstitial 3d metals in Si, and were 0.43 eV (16%) from measured ones on average, and mostly too low.", "formation_energies": "They are VASP's, all lowered by 0.01 eV, which is our DFT code's difference from it on single points at a charge of −1, each with its own elements. That is because VASP's PAW files here are lighter."}, "values": {"host_band_gap_in_HSE06_eV": 1.42, "stable_charges": [0, -1], "transition_levels": [{"charges": "0/-1", "above_valence_band_eV": 0.61, "below_conduction_band_eV": 0.81}], "formation_energy_with_fermi_level_at_valence_band_top_eV": {"0": 2.05, "-1": 2.66, "-2": 4.07, "-3": 6.09}, "formation_energy_with_fermi_level_in_mid_gap_eV": 1.95, "growth_for_these_energies": {"favours_the_defect": "most", "chemical_potentials_from_elements_at_0_K_eV": {"Ni": -0.65, "In": -0.37}, "in_equilibrium_with": ["solid NiP₂ from the Materials Project", "solid Ni₅P₄ from the Materials Project"]}, "unpaired_electrons": {"0": 3, "-1": 2}}, "bader_charges": {"method": "Bader's partition of r²SCAN+rVV10's density in our DFT code, on VASP's structures and spins, in units of e. They are usually much smaller than formal charges.", "by_the_cell's_charge": {"0": {"guest": 0.47, "atom_that_it_replaces": 0.97, "nearest_neighbours": [{"element": "P", "count": 4, "mean_charge": -0.82, "in_the_perfect_crystal": -0.97}]}, "−1": {"guest": 0.47, "atom_that_it_replaces": 0.97, "nearest_neighbours": [{"element": "P", "count": 4, "mean_charge": -0.87, "in_the_perfect_crystal": -0.97}]}}}, "second_code": {"method": "Our DFT code repeated the stable states in r²SCAN+rVV10 as single points on VASP's structures and spins, with its own PAW files and its own energies of the elements. It then searched each for a lower electronic state, with the spin free and the atoms held. The structures, the band edges, any change in a larger supercell and any hydrogen-like estimate are taken from the first calculation, so those aren't checked.", "levels_above_valence_band": {"(0/−1)": {"VASP_eV": 0.61, "dft_eV": 0.6, "difference_as_percent_of_the_gap": -0.6}}, "formation_energy_from_the_elements_in_mid_gap": {"VASP_eV": 1.68, "dft_eV": 1.66, "difference_as_percent": -0.8}, "search_by_charge": {"0": "It found no state more than 0.05 eV lower.", "−1": "It found no state more than 0.05 eV lower."}}}, "HSE06": {"method": {"name": "HSE06 supercell at one k-point, with the atoms relaxed from where r²SCAN+rVV10 left them after a search in PBEsol, and corrected for its size, with r²SCAN+rVV10's changes of energy in a larger supercell of 128 atoms at four k-points", "program": "Our DFT code, after the semilocal runs in VASP 6.6.1, with our own scripts for the search, the relaxations and the size correction", "known_error": "As it's run here, against 45 measured levels of 3d metals on a site (19 in Si or Ge), this method was 0.18 eV off on average, or 16% of the gap (101% at worst), where guessing mid-gap is 24% off. Any that it didn't find in the gap (7) count as at its edge. That missed our pass mark, since it often mistook the change from one guest to another. As it's run here, 30 levels of 3d metals were 0.18 eV from measured ones on average, or 21% of their mean depth. Any that it didn't find in the gap (5) count as at its edge. The tests of the method as it's run here weren't blind: the calculation, and our rules for which values count, were refined after results on those cases had been seen, though nothing was fitted to them."}, "values": {"host_band_gap_eV": 1.41, "stable_charges": [0, -1], "transition_levels": [{"charges": "0/-1", "above_valence_band_eV": 0.34, "below_conduction_band_eV": 1.07, "doubt": "Its hole may be widely spread, which in so small a cell makes it too deep"}]}}, "DD-RSH-CAM": {"method": {"name": "DD-RSH-CAM supercell at one k-point, with the atoms relaxed from where r²SCAN+rVV10 left them after a search in PBEsol, and corrected for its size, with r²SCAN+rVV10's changes of energy in a larger supercell of 128 atoms at four k-points", "program": "Our DFT code, after the semilocal runs in VASP 6.6.1, with our own scripts for the search, the relaxations and the size correction", "known_error": "As it's run here, against 42 measured levels of 3d metals on a site (19 in Si or Ge), this method was 0.23 eV off on average, or 19% of the gap (89% at worst), where guessing mid-gap is 24% off. Any that it didn't find in the gap (7) count as at its edge. That missed our pass mark, since it often mistook the change from one guest to another. It gave no value for 3 more. As it's run here, 27 levels of 3d metals were 0.44 eV from measured ones on average, or 51% of their mean depth. We count that as a miss. Any that it didn't find in the gap (7) count as at its edge. It gave no value for 3 more, which may be the harder ones. The tests of the method as it's run here weren't blind: the calculation, and our rules for which values count, were refined after results on those cases had been seen, though nothing was fitted to them."}, "values": {"host_band_gap_eV": 1.45, "stable_charges": [0, -1], "further_charges_may_be_stable": true, "transition_levels": [{"charges": "0/-1", "above_valence_band_eV": null, "below_conduction_band_eV": null}]}}}, "formation_energy_from_the_elements_in_mid_gap": {"about": "The guest comes from its element at 0 K, and any atom that it replaces returns to its own, so no compound limits their chemical potentials. The Fermi level is in the middle of HSE06's gap, and each method has its own lowest charge there. The elements have r²SCAN's structures and magnetic orders in each method, but for weak moments and moves worth under 0.05 eV, and any change that r²SCAN found in a larger supercell is added in each. Unless it's noted otherwise, the r²SCAN and rev-vdW-DF2 values are VASP's, shifted by our DFT code's difference from it on single points in r²SCAN. The HSE06 value comes from the same code and supercells as its levels, with no dispersion forces. The rev-vdW-DF2 value comes from single points in VASP on r²SCAN's structures and spins, at each charge within 0.5 eV of the lowest in r²SCAN. HSE06's and rev-vdW-DF2's formation energies haven't been checked against measurements. HSE06's value rests on elemental Ni, and a hybrid is poorly suited to a magnetic metal.", "r²SCAN+rVV10": {"program": "VASP, shifted towards our DFT code", "charge": -1, "energy_eV": 1.66}, "HSE06": {"program": "our DFT code", "charge": -1, "energy_eV": 1.13, "by_charge_with_fermi_level_at_valence_band_top_eV": {"0": 1.5, "−1": 1.84}}, "rev-vdW-DF2": {"program": "VASP, shifted towards our DFT code", "charge": -1, "energy_eV": 1.35}, "agreement": {"on_the_sign": "they agree", "spread_eV": 0.53, "spread_as_percent_of_the_mean_size": 38}}, "explaining_quantities": {"about": "These are for the first supercell, and the charges that came out stable, except those whose energy is only an estimate. Each functional relaxes from the last one's structure, and stops once it's predicted to gain under 8 meV more (16 in r²SCAN, after its first step), so distances may be a few hundredths of an Å off its own minimum, or still the last one's. One k-point can split bonds that should be equal, by as much as 6% for a soft centre in a narrow gap, and so a splitting of that size doesn't show a real distortion. A guest's move off its site may be false too. Orbitals are Kohn–Sham ones at the supercell's one k-point, which misses the band edges, and count from that functional's own valence-band top with no correction for the cell's charge, so they aren't transition levels. The nearest atoms needn't all be bonded.", "host_band_edges_on_r²SCAN+rVV10's_structure_with_the_mean_potentials_aligned": {"r²SCAN+rVV10": {"valence_band_top_eV": 0.0, "conduction_band_bottom_eV": 1.06}, "HSE06": {"valence_band_top_eV": -0.24, "conduction_band_bottom_eV": 1.18}}, "host_static_permittivity_in_r²SCAN_principal_values": [12.5, 12.5, 12.5], "r²SCAN+rVV10": {"moments_and_shares": "within VASP's atomic spheres", "nearest_atoms_of_the_replaced_atom_Å": {"P": [2.54, 2.55, 2.55, 2.55]}, "by_charge": {"0": {"nearest_atoms_Å": {"P": [2.27, 2.27, 2.28, 2.28]}, "guest_off_its_site_Å": 0.06, "largest_move_of_a_host_atom_Å": 0.32, "the_cell's_moment_μB": 3, "moment_on_the_guest_μB": 1.26, "highest_filled_orbital": {"eV": 0.05, "percent_on_the_guest": 11}, "lowest_empty_orbital": {"eV": 0.32, "percent_on_the_guest": 63}}, "-1": {"nearest_atoms_Å": {"P": [2.29, 2.29, 2.33, 2.33]}, "guest_off_its_site_Å": 0.09, "largest_move_of_a_host_atom_Å": 0.27, "the_cell's_moment_μB": 2, "moment_on_the_guest_μB": 1.17, "highest_filled_orbital": {"eV": 0.12, "percent_on_the_guest": 13}, "lowest_empty_orbital": {"eV": 0.87, "percent_on_the_guest": 71}}}}, "HSE06": {"moments_and_shares": "Hirshfeld's and Voronoi's, in our DFT code", "nearest_atoms_of_the_replaced_atom_Å": {"P": [2.54, 2.55, 2.55, 2.55]}, "by_charge": {"0": {"nearest_atoms_Å": {"P": [2.35, 2.35, 2.38, 2.38]}, "guest_off_its_site_Å": 0.09, "largest_move_of_a_host_atom_Å": 0.22, "the_cell's_moment_μB": 1, "moment_on_the_guest_μB": 1.47, "highest_filled_orbital": {"eV": -0.21, "percent_on_the_guest": 3}, "lowest_empty_orbital": {"eV": 0.24, "percent_on_the_guest": 3}}, "-1": {"nearest_atoms_Å": {"P": [2.36, 2.37, 2.39, 2.39]}, "guest_off_its_site_Å": 0.08, "largest_move_of_a_host_atom_Å": 0.21, "the_cell's_moment_μB": 2, "moment_on_the_guest_μB": 1.53, "highest_filled_orbital": {"eV": -0.02, "percent_on_the_guest": 3}, "lowest_empty_orbital": {"eV": 1.92, "percent_on_the_guest": 61}}}}, "DD-RSH-CAM": {"moments_and_shares": "Hirshfeld's and Voronoi's, in our DFT code", "nearest_atoms_of_the_replaced_atom_Å": {"P": [2.54, 2.55, 2.55, 2.55]}, "by_charge": {"-1": {"is_settled": false, "nearest_atoms_Å": {"P": [2.42, 2.42, 2.44, 2.44]}, "guest_off_its_site_Å": 0.06, "largest_move_of_a_host_atom_Å": 0.15, "the_cell's_moment_μB": 2, "moment_on_the_guest_μB": 1.86, "highest_filled_orbital": {"eV": -0.05, "percent_on_the_guest": 2}, "lowest_empty_orbital": {"eV": 2.71, "percent_on_the_guest": 0}}}}}, "structure": {"host": {"relaxed_in": "r²SCAN+rVV10", "relaxed_by": "our DFT code", "cell": {"a": 5.886}, "sites": [["In", "4a", 0, 0, 0], ["P", "4c", 0.25, 0.25, 0.25]], "starting_structure": "a measured one from the Crystallography Open Database"}, "defect_in_r²SCAN+rVV10": {"supercell_vectors_Å": [[-8.829, 0.0, 8.829], [0.0, 8.829, 8.829], [-8.829, 8.829, 0.0]], "the_16_nearest_atoms_from_the_guest_by_charge_Å": {"0": [["P", -1.29, 1.36, -1.28], ["P", 1.28, 1.37, 1.28], ["P", 1.34, -1.26, -1.35], ["P", -1.35, -1.26, 1.34], ["In", -0.02, -2.83, 2.91], ["In", 2.91, -2.84, -0.02], ["In", 0.01, -2.83, -2.92], ["In", -2.92, -2.84, 0.0], ["In", 2.88, 0.09, 2.88], ["In", -2.89, 0.09, -2.89], ["In", -2.92, 0.07, 2.91], ["In", 2.91, 0.07, -2.92], ["In", -0.01, 2.96, 2.89], ["In", -0.01, 2.96, -2.9], ["In", 2.89, 2.96, -0.01], ["In", -2.9, 2.96, 0.0]], "-1": [["P", -1.37, 1.23, -1.37], ["P", 1.38, 1.21, 1.38], ["P", -1.3, -1.4, 1.33], ["P", 1.33, -1.4, -1.3], ["In", -2.9, 2.8, -0.04], ["In", 0.05, 2.8, 2.91], ["In", 2.91, 2.8, 0.04], ["In", -0.04, 2.8, -2.9], ["In", -2.88, -0.1, 2.89], ["In", 2.9, -0.1, -2.88], ["In", -2.88, -2.96, 0.03], ["In", 0.04, -2.96, -2.88], ["In", -2.92, -0.05, -2.92], ["In", -0.02, -2.96, 2.9], ["In", 2.9, -2.96, -0.02], ["In", 2.93, -0.06, 2.93]]}}}, "notes": {"on all the methods": ["Charges from +1 to −3 were calculated, in a supercell of 54 atoms whose images lie 12.5 Å apart. There, at one mean-value k-point, away from Γ, VASP relaxed 47 defect structures with PBEsol, and then, with r²SCAN+rVV10, the best at each charge that the defect held. A relaxation stops, often at its first step in the second functional, once it is predicted to gain under 4 meV more in the first or 8 meV in the second (16 after its first step), and that gain is counted. One that runs out of steps may have up to 50 meV left. The size correction (after Kumagai and Oba) uses a static permittivity of 12.5. Of the structures in PBEsol, 24 began from random distortions, at charges of +1, 0, −1 and −2. Where PBEsol left other forms near the best there, the lowest few were relaxed in r²SCAN+rVV10 too. That stage found no clearly lower state that is counted.", "Only the nearest neighbours are listed, so longer bonds may be left out.", "Every value leaves out spin–orbit coupling, which in r²SCAN+rVV10 narrows the host's gap by 0.03 eV (3%).", "The host was relaxed with its symmetry kept. On a coarser k-mesh that both codes took, VASP's gap with the supercell's PAW files differs from our DFT code's in HSE06 by −0.004 eV (−0.2%), and in DD-RSH-CAM by −0.016 eV (−1.1%).", "DD-RSH-CAM's share of exact exchange comes from the electronic permittivity in r²SCAN, and wasn't made self-consistent. Fitted to the screening in the random-phase approximation on r²SCAN's bands, its inverse range is 1.20 Å⁻¹.", "The search can still miss a lower structure. In 91 settled defects of a random sample, twelve further random starting structures at each charge that they held lowered the least energy at some Fermi level by over 0.1 eV in 11, in r²SCAN's first supercell. The median of those falls was 0.4 eV (17% of the gap), and the largest 1.9 eV. Counting unstable charges too, 27 of 424 states fell by over 0.1 eV. This record's values include no such further random structures.", "To scale any error here, 0.1 eV is 7.1% of this crystal's gap in HSE06. The tests and other runs of ours that the methods' notes cite mostly used earlier builds of the programs."], "on r²SCAN+rVV10": ["Aligned by the mean electrostatic potential, HSE06's valence-band top lies 0.24 eV below r²SCAN+rVV10's, and its conduction-band bottom 0.12 eV above r²SCAN+rVV10's, whose gap is 1.06 eV with the supercell's settings. Unless it is said below, a deep level stays put while those edges move, so its depth changes by that edge's shift.", "With r²SCAN+rVV10, VASP also relaxed the states that are stable or nearly so in a larger supercell, of 128 atoms whose images lie 16.6 Å apart, and corrected them likewise. That changed their energies by +0.09 eV at +1, −0.06 eV at 0, +0.09 eV at −1 and +0.10 eV at −2. In that cell they and the perfect crystal were last relaxed with four k-points in place of one, which by itself changed their energies by up to 0.07 eV. The results include those changes, while the structures and the relaxation that follows a capture are the first cell's. Any other charge takes the change of the nearest one that was repeated. Counting from the valence-band top, the first cell alone gave (+1/0) at 0.08 eV; (0/−1) at 0.46 eV; (−1/−2) at 1.40 eV. A still larger cell might move (0/−1) by up to as much again, either way.", "No positive state was found to be stable in the gap (though the crossing (+1/0) lies only 0.07 eV inside the valence band).", "At a charge of −1, with two unpaired electrons and 73% of the atoms' spin on one Ni, it has 4 P at 2.29 to 2.33 Å, where In had 4 P at 2.55 Å. At a charge of 0, with three unpaired electrons and 58% of the atoms' spin on one Ni, it has 4 P at 2.28 Å, where In had 4 P at 2.55 Å.", "At a charge of 0 the defect can capture an electron from the conduction-band bottom, which frees 0.81 eV. The atoms then move, by 2.5 amu^½ Å in mass-weighted distance, and give 0.20 eV to phonons, so the emission peaks at 0.60 eV. Of that relaxation, 0.04 eV is the correction for the cell's size, mostly for the ions' polarisation beyond it. The motion and its forces are only those within the cell. By the forces that set off that motion, the phonons' mean energy is 26 meV, and so the Huang–Rhys factor is 7.7. That makes the band 0.17 eV wide at half its height in the cold, and 0.25 eV at 300 K. The two states' parabolas cross 0.45 eV up, which is the classical barrier to capture without light. Any error in HSE06's gap passes into these energies. Stiff modes rule the phonons' mean energy, so the Huang–Rhys factor is a lower bound. This isn't the light of a transition within Ni's own d or f shells, which wasn't calculated. In our tests of an earlier version of this method in GaN, emission peaks were 0.15 to 0.9 eV too low, or 4 to 26% of its gap. This capture's relaxation rests on one k-point in the first supercell, and has no usable check on more. ", "Where Ni has a partly filled d or f shell, its levels are less sure, since r²SCAN misplaces such a shell.", "These numbers aren't settled, and are only for information. With the Fermi level at the valence-band top, the formation energy came out at 2.12 eV at a charge of +1.", "The chemical potentials rest on energies at 0 K in r²SCAN+rVV10, by our DFT code, of the elements, the host and any competing phases, each relaxed within its symmetry and searched for lower magnetic states in small cells. Those phases were picked from lists of known and predicted crystals by earlier calculations and learned potentials' estimates, so one may have been missed. Unmeasured cells that seem to be only the host with a little of the guest weren't counted."], "on HSE06": ["Our DFT code then relaxed the perfect cell and seven of the defect's structures in HSE06, on the same lattice but without dispersion forces. The perfect cell's atoms hardly moved. The valence-band top is the perfect cell's highest level, moved by HSE06's step from its k-point to the true top, and the gap of 1.4 eV is HSE06's by our DFT code.", "A carrier is widely spread in the hybrid. In so small a cell such a hole's exchange with itself and the size correction tend to make its level too deep, and it may really be shallow.", "At each structure's end our DFT code searched for a lower electronic state, with the net spin free. The atoms were held in that search, so it can miss a state that is lower only once they have moved. At a charge of +1 it found a state 0.09 eV lower, with a net moment of 0.0 μB, which isn't counted, since a carrier is in a band or a wide orbital there, which gains too much by exchange with itself in so small a cell.", "With r²SCAN+rVV10, VASP also relaxed the states that are stable or nearly so in a larger supercell, of 128 atoms whose images lie 16.6 Å apart, and corrected them likewise. That changed their energies by +0.09 eV at +1, −0.06 eV at 0, +0.09 eV at −1 and +0.10 eV at −2. In that cell they and the perfect crystal were last relaxed with four k-points in place of one, which by itself changed their energies by up to 0.07 eV. HSE06 wasn't run in that cell, and its energies at those charges are given the same changes. A still larger cell might move a level by up to as much again, either way. Any other charge takes the change of the nearest one that was repeated.", "As the Fermi level rises through the gap, the defect's charge goes from 0 to −1. (0/−1) lies 0.34 eV above the valence-band top and 1.07 eV below the conduction-band bottom. No positive state was found to be stable in the gap.", "Counting from the valence-band top, the study from r²SCAN+rVV10's energies, in the same gap, has (0/−1) at 0.61 eV.", "At a charge of −1, with two unpaired electrons and 76% of the atoms' spin on one Ni, it has 4 P at 2.36 to 2.39 Å, where In had 4 P at 2.55 Å. At a charge of 0, with one unpaired electron and 70% of the atoms' spin on one Ni, it has 4 P at 2.35 to 2.38 Å, where In had 4 P at 2.55 Å.", "The defect's own relaxation in HSE06 gained 0.03 eV at +1, 0.11 eV at 0, 0.07 eV at −1, 0.09 eV at −2 and 0.02 eV at −3. At a charge of 0 a carrier has a wide orbital, which in so small a cell gains up to 0.10 eV too much by exchange with itself, so it may be bound that much less.", "The following capture's numbers are only for information, and aren't settled, since a carrier has a wide orbital, which so small a cell confines. At a charge of 0 the defect can capture an electron from the conduction-band bottom, which frees 1.07 eV. The atoms then move, by 0.7 amu^½ Å in mass-weighted distance, and give 0.05 eV to phonons, so the emission peaks at 1.02 eV. Of that relaxation, 0.04 eV is the correction for the cell's size, mostly for the ions' polarisation beyond it. The motion and its forces are only those within the cell. They relax too little within the cell for the phonons' energy to be told from noise, but by a classical estimate the band is 0.13 eV wide at half its height at 300 K. As it came, that energy is 32 meV, for a Huang–Rhys factor of 1.7, which is only for information. The two states' parabolas cross 4.7 eV up, which is the classical barrier to capture without light. Any error in HSE06's gap passes into these energies.", "Where Ni has a partly filled d or f shell, its levels are less sure, since its starting structures and spins come from semilocal functionals, and a hybrid too can misplace such a shell."], "on DD-RSH-CAM": ["Our DFT code then relaxed the perfect cell and seven of the defect's structures in DD-RSH-CAM, on the same lattice but without dispersion forces. The perfect cell's atoms hardly moved. The valence-band top is the perfect cell's highest level, moved by DD-RSH-CAM's step from its k-point to the true top, and the gap of 1.5 eV is DD-RSH-CAM's by our DFT code. DD-RSH-CAM's share of exact exchange falls from 100% at short range to 10% at long range, which is the inverse of the crystal's electronic permittivity, and is half way between at 0.4 Å.", "At each structure's end our DFT code searched for a lower electronic state, with the net spin free. The atoms were held in that search, so it can miss a state that is lower only once they have moved. At a charge of −3 it found a state 0.52 eV lower, with a net moment of 0.0 μB, which isn't counted, since a carrier is in a band or a wide orbital there, which gains too much by exchange with itself in so small a cell.", "With r²SCAN+rVV10, VASP also relaxed the states that are stable or nearly so in a larger supercell, of 128 atoms whose images lie 16.6 Å apart, and corrected them likewise. That changed their energies by +0.09 eV at +1, −0.06 eV at 0, +0.09 eV at −1 and +0.10 eV at −2. In that cell they and the perfect crystal were last relaxed with four k-points in place of one, which by itself changed their energies by up to 0.07 eV. DD-RSH-CAM wasn't run in that cell, and its energies at those charges are given the same changes. A still larger cell might move a level by up to as much again, either way. Any other charge takes the change of the nearest one that was repeated.", "As the Fermi level rises through the gap, the defect's charge goes from 0 to −1. (0/−1) isn't settled: at a charge of 0, a further hole may well be held like the one before it, but this method can't show by how much. It isn't known whether the defect can turn positive.", "Counting from the valence-band top, the study from r²SCAN+rVV10's energies, in HSE06's gap of 1.4 eV, has (0/−1) at 0.61 eV. That puts (0/−1) 0.81 eV below HSE06's conduction-band bottom.", "At a charge of −1, with two unpaired electrons and 93% of the atoms' spin on one Ni, it has 4 P at 2.43 Å, where In had 4 P at 2.55 Å.", "In DD-RSH-CAM some of the charge is in a band at a charge of +1 and 0, so those are left out.", "The defect's own relaxation in DD-RSH-CAM gained 0.29 eV at −1, 0.22 eV at −2 and 0.01 eV at −3.", "Where Ni has a partly filled d or f shell, its levels are less sure, since its starting structures and spins come from semilocal functionals, and a hybrid too can misplace such a shell.", "These further numbers aren't settled. A state at a charge of 0 isn't counted, since some of the charge is in a band. If it is counted, then by DD-RSH-CAM's own states, at +1, 0, −1, −2 and −3, (0/−1) lies 0.39 eV above the valence-band top. The energy of so spread a hole depends on the cell. At its one k-point, the perfect crystal's highest filled level lies 0.14 eV below the valence-band top, and the hole gains up to 0.17 eV by exchange with itself."]}, "run_times": ["HSE06 single point, with a search for lower states, in our DFT code (54 atoms): 11 s on one H100.", "HSE06 relaxation, with a search for lower states, in our DFT code, 5 runs (54 atoms): 14 to 35 s each on one H200.", "HSE06 band edges of the host in our DFT code (2 atoms): 5 s on 16 vCPUs (AMD EPYC).", "HSE06 relaxation, with a search for lower states, in our DFT code, 3 runs (54 atoms): 31 to 35 s each on one H100.", "DD-RSH-CAM single point, with a search for lower states, in our DFT code (54 atoms): 20 s on one H200.", "DD-RSH-CAM relaxation, with a search for lower states, in our DFT code, 8 runs (54 atoms): 10 to 148 s each on one H200.", "DD-RSH-CAM band edges of the host in our DFT code (2 atoms): 7 s on 16 vCPUs (AMD EPYC).", "HSE06 single point, with a search for lower states, in our DFT code (54 atoms): 19 s on one H200.", "HSE06 single point of a reference in our DFT code, 2 runs (1 atoms): 24 to 94 s each on 8 vCPUs (AMD EPYC).", "r²SCAN+rVV10 single point, with a search for lower states, in our DFT code, 3 runs (54 atoms): 33 to 107 s each on 8 vCPUs (AMD EPYC).", "r²SCAN+rVV10 single point of a reference in our DFT code, 2 runs (1 atoms): 4 to 5 s each on 8 vCPUs (AMD EPYC)."]}